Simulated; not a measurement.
{"formula": "SnS", "space_group": "Fm-3m", "property": "relaxed structure and formation energy", "method": {"name": "r²SCAN", "program": "our DFT code", "known_error": "On compounds other than oxides and halides in our tests, it missed measured formation enthalpies by 0.06 eV per atom and volumes by 1.6% on average. Its competing phases and elements may have used any of our builds. Put on one zero, their energies agreed within 0.13 meV per atom in nine of ten, but about one magnetic run in fifty ended in another state."}, "notes": ["A learned potential took the relaxation's first steps, and DFT finished it. No distortion of lower symmetry was looked for, except any that an order of spins or orbitals brings, so the crystal may be unstable against one.", "The values with spin–orbit coupling rest on a further run, with no atom moved. All the others leave it out. In our tests on six compounds, our DFT code and VASP differed by 0.01 eV per atom on average in the coupling's effect on the formation energy.", "The hull is built from a list of measured and predicted phases of these elements, in the same method. Most of those were relaxed by a learned potential and then loosely by DFT, which in a few left the potential's cell as it was.", "The formation energy is relative to grey Sn and orthorhombic S₈.", "Its two gaps alone don't show whether spin–orbit coupling has inverted the bands."], "caution": "Some of these results are doubtful; see the notes after them.", "structure": {"cell": {"a": 5.811}, "sites": [["Sn", "4a", 0, 0, 0], ["S", "4b", 0.5, 0.5, 0.5]], "relaxed_in": "r²SCAN", "before_relaxation": {"source": "a calculated one from the Materials Project", "space_group": "Fm-3m", "cell": {"a": 5.811}, "sites": [["Sn", "4a", 0, 0, 0], ["S", "4b", 0.5, 0.5, 0.5]]}}, "values": {"formation_energy_eV_per_atom": -0.391, "energy_above_hull_meV_per_atom": 96, "cohesive_energy_eV_per_atom": 3.5, "band_gap_eV": 0.0, "states_at_fermi_level_per_eV_per_atom": 0.013, "unenhanced_sommerfeld_coefficient_mJ_per_K2_per_mol_of_atoms": 0.03, "density_g_per_cm3": 5.1, "volume_Å3_per_atom": 24.52, "magnetic_order": "none", "formation_energy_with_spin_orbit_eV_per_atom": -0.38, "band_gap_with_spin_orbit_eV": 0.15, "dimensions_of_bonding": 3, "is_polar": false, "nearest_neighbours_Å": {"Sn–S": 2.91}, "neighbours": {"Sn": "6 S at 2.91 Å [SnS₆ octahedron]", "S": "6 Sn at 2.91 Å"}, "lowest_mixture_of_other_formulas": [{"formula": "Sn2S3", "space_group": "Pnma", "share_of_atoms": 0.833, "formation_energy_eV_per_atom": -0.491, "structure_is_from": "the Materials Project"}, {"formula": "Sn", "share_of_atoms": 0.167}], "energy_above_that_mixture_meV_per_atom": 18}, "measured": ["Measured on SnS (orthorhombic, Pnma): band gap 1.08 eV.", "Measured on SnS (phase not stated): band gap 1.1 eV (indirect, bulk).", "Measured on SnS (herzenbergite, Pnma): band gap 1.1 eV (indirect).", "Measured on SnS (Pnma): cohesive energy 3.53 eV per atom (heats of formation).", "Measured on SnS (Pnma): cohesive energy 682 kJ/mol (heats of formation).", "Measured on SnS (orthorhombic, Pnma): density 5.08 g/cm³.", "Measured on SnS (Pnma): density 5.08 g/cm³ (288 to 298 K).", "Measured on SnS (herzenbergite, Pnma): density 5.197 g/cm³ (calculated from X-ray cell).", "Measured on SnS (herzenbergite, Pnma): formation enthalpy -24 kcal/mol.", "Measured on SnS (Pnma): formation enthalpy -100 kJ/mol (298 K).", "Measured: volume 24.39 Å³/atom (diffraction)."], "notes_on_the_results": {"notes": ["The states at the Fermi level are averaged over about 0.1 eV. The mesh of k-points doesn't resolve so few, so they and the Sommerfeld coefficient are only rough.", "Through its 6 S, Sn shares edges with 12 Sn, and corners with 6 Sn (Sn–S–Sn 180°).", "The crystal lies 96 meV per atom above another structure of this formula, a measured one (COD 8104281) in space group Pnma. That structure has a formation energy of −0.488 eV per atom and 25.6 Å³ per atom, and is listed with 8 atoms in its primitive cell. On its own mesh of k-points, that structure's gap is 1.3 eV in r²SCAN.", "No moments survive from a start with parallel spins.", "Any gap is under 0.05 eV, as the valence and conduction bands touch or nearly do. They are at most 0.02 eV apart.", "Its bands, in r²SCAN, touch or overlap only slightly, and that functional can close a real gap."]}, "run_times": {"relaxation_and_ground_state": ["Our DFT code, r²SCAN single point (2 atoms, 6×6×6 k-mesh, spin-polarised): 5 s on 4 vCPUs (AMD EPYC).", "Our DFT code, r²SCAN relaxation, 2 runs (2 atoms): 4 s (7×7×7 k-mesh, 5 steps) and 4 s (9×9×9 k-mesh, 4 steps) on 4 vCPUs (AMD EPYC).", "Our DFT code, r²SCAN single point with band energies, 6 runs (2 atoms, 432 k-points): from 3 s (bands at 36 k-points) to 6 s (bands at 471 k-points) on 4 vCPUs (AMD EPYC), summing to 26 s.", "Our DFT code, r²SCAN single point with density of states (2 atoms, 14×14×14 k-mesh): 3 s on 4 vCPUs (AMD EPYC).", "Our DFT code, r²SCAN+SOC single point with density of states (2 atoms, 14×14×14 k-mesh): 9 s on 4 vCPUs (AMD EPYC).", "Our DFT code, r²SCAN+SOC single point with band energies, 2 runs (2 atoms, 14×14×14 k-mesh): 6 s (bands at 8 k-points) and 7 s (with a search for the band edges over many further k-points) on 4 vCPUs (AMD EPYC).", "Together these used 4.3 vCPU-minutes."]}}